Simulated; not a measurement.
{"series": "Core levels of the compounds MMe2Cl, as free molecules", "what_changes": "the central atom M", "about": "These values are gathered from the members' own records, and the series may have further members that aren't given here. A pair of members is compared in the methods that have both. The methods disagree on it if two put it in opposite orders, each by more than any stated margin, and it's otherwise too close to tell if one is within that margin. Signs are counted likewise. A percentage is null where the mean size is within the margin. Agreement between methods doesn't show that they're right.", "quantities": [{"quantity": "C 1s binding energy from the vacuum level, in eV", "methods_and_checks": ["Plane-wave PAW DFT in VASP 6.6.1, as the difference of total energies with and without a core hole, corrected on a surface for the hole's periodic images. Each functional takes the same structure, which r²SCAN+rVV10 in our DFT code relaxed, mostly from a learned potential's proposal. Each element's binding energies are tied to one measured line, so the functionals' agreement on their size shows little, and it's their changes between members that test them. The runs have a frozen core, and on our test molecules r²SCAN's 2p shifts of Al, Si, P and S were on average 6 to 7% larger than all-electron PySCF's, by up to 0.6 eV, and some metals' were off by as large a share or more. A small shift whose initial- and final-state parts nearly cancel can be off by a larger one. A member with unlike atoms of an element gives the sort that its note names. Unless the quantity names an element, that atom can be of another element from one member to the next, as the one that binds comes first. Outside metals each face has its own zero, its vacuum level, so a change of binding energy between faces includes that of their potentials, and spectra wouldn't show it as it stands. Members can differ in their site and coverage, and their own records have the known errors."], "members": [{"member": "AlMe2Cl", "note": "1s of C bonded to 3 H and Al; its sort is unchecked against measurements", "r²SCAN": 289.91, "HSE06": 289.94, "RPBE": 289.88, "PBEsol": 290.0}, {"member": "GaMe2Cl", "note": "1s of C bonded to 3 H and Ga; its sort is unchecked against measurements", "r²SCAN": 290.23, "HSE06": 290.25, "RPBE": 290.19, "PBEsol": 290.31}, {"member": "InMe2Cl", "note": "1s of C bonded to 3 H and In; its sort is unchecked against measurements", "r²SCAN": 290.08, "HSE06": 290.13, "RPBE": 290.05, "PBEsol": 290.19}], "agreement": {"margin": 0.1, "all methods": {"on_each_member's_sign": {"agree": 3, "disagree": 0}, "on_each_pair's_order": {"agree": 3, "disagree": 0}}, "HSE06 against r²SCAN": {"on_each_member's_sign": {"agree": 3, "disagree": 0}, "on_each_pair's_order": {"agree": 3, "disagree": 0}, "mean_difference": 0.0333, "mean_absolute_difference_as_percent_of_the_mean_size": 0.0, "mean_absolute_difference_in_changes_between_members_as_percent_of_their_mean_size": 9.4}, "RPBE against r²SCAN": {"on_each_member's_sign": {"agree": 3, "disagree": 0}, "on_each_pair's_order": {"agree": 3, "disagree": 0}, "mean_difference": -0.0333, "mean_absolute_difference_as_percent_of_the_mean_size": 0.0, "mean_absolute_difference_in_changes_between_members_as_percent_of_their_mean_size": 3.1}, "PBEsol against r²SCAN": {"on_each_member's_sign": {"agree": 3, "disagree": 0}, "on_each_pair's_order": {"agree": 3, "disagree": 0}, "mean_difference": 0.0933, "mean_absolute_difference_as_percent_of_the_mean_size": 0.0, "mean_absolute_difference_in_changes_between_members_as_percent_of_their_mean_size": 9.4}}}, {"quantity": "Cl 2p3/2 binding energy from the vacuum level, in eV", "methods_and_checks": ["Plane-wave PAW DFT in VASP 6.6.1, as the difference of total energies with and without a core hole, corrected on a surface for the hole's periodic images. Each functional takes the same structure, which r²SCAN+rVV10 in our DFT code relaxed, mostly from a learned potential's proposal. Each element's binding energies are tied to one measured line, so the functionals' agreement on their size shows little, and it's their changes between members that test them. The runs have a frozen core, and on our test molecules r²SCAN's 2p shifts of Al, Si, P and S were on average 6 to 7% larger than all-electron PySCF's, by up to 0.6 eV, and some metals' were off by as large a share or more. A small shift whose initial- and final-state parts nearly cancel can be off by a larger one. A member with unlike atoms of an element gives the sort that its note names. Unless the quantity names an element, that atom can be of another element from one member to the next, as the one that binds comes first. Outside metals each face has its own zero, its vacuum level, so a change of binding energy between faces includes that of their potentials, and spectra wouldn't show it as it stands. Members can differ in their site and coverage, and their own records have the known errors."], "members": [{"member": "AlMe2Cl", "note": "2p3/2 of Cl bonded to Al; its sort is unchecked against measurements", "r²SCAN": 205.35, "HSE06": 205.33, "RPBE": 205.29, "PBEsol": 205.37}, {"member": "GaMe2Cl", "note": "2p3/2 of Cl bonded to Ga; its sort is unchecked against measurements", "r²SCAN": 204.83, "HSE06": 204.82, "RPBE": 204.78, "PBEsol": 204.89}, {"member": "InMe2Cl", "note": "2p3/2 of Cl bonded to In; its sort is unchecked against measurements", "r²SCAN": 204.24, "HSE06": 204.22, "RPBE": 204.2, "PBEsol": 204.31}], "agreement": {"margin": 0.1, "all methods": {"on_each_member's_sign": {"agree": 3, "disagree": 0}, "on_each_pair's_order": {"agree": 3, "disagree": 0}}, "HSE06 against r²SCAN": {"on_each_member's_sign": {"agree": 3, "disagree": 0}, "on_each_pair's_order": {"agree": 3, "disagree": 0}, "mean_difference": -0.0167, "mean_absolute_difference_as_percent_of_the_mean_size": 0.0, "mean_absolute_difference_in_changes_between_members_as_percent_of_their_mean_size": 0.9}, "RPBE against r²SCAN": {"on_each_member's_sign": {"agree": 3, "disagree": 0}, "on_each_pair's_order": {"agree": 3, "disagree": 0}, "mean_difference": -0.05, "mean_absolute_difference_as_percent_of_the_mean_size": 0.0, "mean_absolute_difference_in_changes_between_members_as_percent_of_their_mean_size": 1.8}, "PBEsol against r²SCAN": {"on_each_member's_sign": {"agree": 3, "disagree": 0}, "on_each_pair's_order": {"agree": 3, "disagree": 0}, "mean_difference": 0.05, "mean_absolute_difference_as_percent_of_the_mean_size": 0.0, "mean_absolute_difference_in_changes_between_members_as_percent_of_their_mean_size": 4.5}}}]}